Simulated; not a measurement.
{"formula": "InGa2F9", "space_group": "P321", "property": "relaxed structure and formation energy", "method": {"name": "r²SCAN", "program": "dft", "known_error": "On oxides and halides in our tests, it missed measured formation enthalpies by 0.07 eV per atom and volumes by 1% on average. Its competing phases and elements may have used any of our builds. Put on one zero, their energies agreed within 0.13 meV per atom in nine of ten, but about one magnetic run in fifty ended in another state."}, "notes": ["The hull is built from a list of measured and predicted phases of these elements, in the same method. Most of those were relaxed by a learned potential and then loosely by DFT, which in a few left the potential's cell as it was.", "A label such as F1 counts that element's sites, in the structure's order.", "The formation energy is relative to tetragonal In, α-Ga and F₂ molecules.", "Our list of phases has no other structure of this formula, so none was compared.", "The gap of a halide in r²SCAN is typically 25 to 35% too narrow, by our tests."], "structure": {"cell": {"a": 5.001, "c": 7.007}, "sites": [["In", "1a", 0, 0, 0], ["Ga", "2d", "1/3", "2/3", 0.3469], ["F", "3f", 0.6174, 0, 0.5], ["F", "6g", 0.0504, 0.3457, 0.1871]], "relaxed_in": "r²SCAN", "before_relaxation": {"source": "a calculated one, made by putting other elements into a structure from the Materials Project or the Crystallography Open Database and relaxing it with the learned potential PET-OMat", "space_group": "P321", "cell": {"a": 5.472, "c": 6.936}, "sites": [["In", "1a", 0, 0, 0], ["Ga", "2d", "1/3", "2/3", 0.3456], ["F", "3f", 0.5535, 0, 0.5], ["F", "6g", 0.1204, 0.3461, 0.1834]]}}, "values": {"formation_energy_eV_per_atom": -2.848, "energy_above_hull_meV_per_atom": 25, "cohesive_energy_eV_per_atom": 4.18, "band_gap_eV": 5.4, "gap_is_direct": false, "least_direct_gap_eV": 5.51, "density_g_per_cm3": 4.65, "volume_Å3_per_atom": 12.65, "magnetic_order": "none", "dimensions_of_bonding": 3, "is_polar": false, "nearest_neighbours_Å": {"Ga–F": 1.89, "In–F": 2.08}, "neighbours": {"In": "6 F at 2.08 Å [distorted InF₆ trigonal prism]", "Ga": "6 F at 1.89 Å [GaF₆ octahedron]", "F1": "2 Ga at 1.89 Å (144° apart)", "F2": "1 Ga at 1.89 Å and 1 In at 2.08 Å (Ga–F–In 144°)"}, "shortest_distances_of_other_pairs_Å": {"Ga–Ga": 3.6, "In–Ga": 3.77}, "lowest_mixture_of_other_formulas": [{"formula": "InGaF6", "space_group": "R-3", "share_of_atoms": 0.667, "formation_energy_eV_per_atom": -2.859, "structure_is_from": "Alexandria"}, {"formula": "GaF3", "space_group": "R-3c", "share_of_atoms": 0.333, "formation_energy_eV_per_atom": -2.903, "structure_is_from": "the Materials Project"}], "energy_above_that_mixture_meV_per_atom": 25}, "notes_on_the_results": {"notes": ["DFT reaches this structure both by itself and after a learned potential has taken the relaxation's first steps. No distortion of lower symmetry was looked for, except any that an order of spins or orbitals brings, so the crystal may be unstable against one.", "Through its 6 F, In shares corners with 6 Ga. Through its 6 F, Ga shares corners with 3 In and 3 Ga (Ga–F–Ga 144°).", "No moments survive from a start with parallel spins.", "The band gap is indirect, from A to Γ. The least direct gap lies at Γ."]}, "run_times": {"relaxation_and_ground_state": ["The learned potential PET-MAD, first guess at the structure, which DFT may not use (12 atoms): 10 s on 4 vCPUs (AMD EPYC).", "r²SCAN single point, 3 runs (12 atoms): from 12 s (72 k-points, spin-polarised) to 14 s (288 k-points) on 4 vCPUs (AMD EPYC), summing to 39 s.", "r²SCAN relaxation, 3 runs (12 atoms): from 7 s (48 k-points, 2 steps) to 14 s (36 k-points, 9 steps) on 4 vCPUs (AMD EPYC), summing to 35 s.", "r²SCAN single point with band energies, 2 runs (12 atoms, 72 k-points): 9 s (bands at 8 k-points) and 14 s (bands at 60 k-points) on 4 vCPUs (AMD EPYC).", "Together these used 7.1 vCPU-minutes."]}}